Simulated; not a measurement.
{"formula": "CaCdAsH", "space_group": "R-3m", "property": "Bader charges", "method": {"name": "r²SCAN, with Bader's analysis of the density", "program": "our DFT code", "known_error": "In our tests on over 100 crystals, our DFT code's and VASP's mean charges of an element differed by 0.01 e in the median, and by about 0.3 e at most, in perchlorates, where our DFT code's match a calculation with all the electrons."}, "notes": ["A Bader charge is not an oxidation state: in a salt it's usually smaller, and in an alloy it also counts how the atoms share the space.", "Our own script averages the atoms' charges, and gives any maximum of the density on a bond between two like atoms of a non-metal or metalloid to those atoms.", "The remaining notes are on the crystal's structure and ground state.", "The gap in r²SCAN is typically 20 to 30% too narrow, by our tests."], "values": {"mean_charges_e": {"Ca": 1.49, "Cd": 0.43, "As": -1.34, "H": -0.58}, "mean_basin_volumes_Å3": {"Ca": 14.4, "Cd": 22.1, "As": 32.9, "H": 10.9}}, "structure": {"cell": {"a": 4.363, "c": 29.232}, "sites": [["Ca", "3a", 0, 0, 0], ["Ca", "3b", 0, 0, 0.5], ["Cd", "6c", 0, 0, 0.2446], ["As", "6c", 0, 0, 0.3938], ["H", "6c", 0, 0, 0.1797]], "relaxed_in": "r²SCAN", "starting_structure": "a calculated one from the Alexandria database"}, "ground_state": {"method": "r²SCAN", "program": "our DFT code", "energy_above_hull_meV_per_atom": 8, "magnetic_order": "none"}, "run_times": {"this_property": ["Our DFT code, r²SCAN single point with Bader charges (8 atoms, 338 k-points): 16 s on 4 vCPUs (Intel Xeon)."]}}